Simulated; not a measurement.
{"formula": "La2PtGa7", "space_group": "P-4m2", "property": "optical response and colour of a metal", "method": {"name": "r²SCAN", "program": "dft", "known_error": "In our tests on 21 metals, its reflectance near 633 nm missed the measured one by 4 percentage points in the median, but by 19 to 28 in copper, TiN and AuAl₂, and in an earlier test by 38 in VN."}, "notes": ["The spectrum is that of independent particles, without local fields or spin–orbit coupling. The free electrons' damping isn't calculated, but taken as 0.1 eV. The transitions between bands are smeared by 0.1 eV, and their lifetimes, which would smooth peaks and dips, are left out.", "A reflectance is a flat surface's at normal incidence, and the colour is that of its mirror reflection in daylight. They and ε are means over polarisations. The film is free-standing and has that mean ε, and the sunlight is AM1.5G. The sphere is far smaller than the wavelength, and a value for a range is a mean over photon energy.", "r²SCAN misplaces the f levels of La, so the transitions from or to them are unreliable.", "The lowest plasmon is taken as the first energy at which ε₁ rises through zero with an ε₂ under 2, or under 5 if that zero is sharp. The strongest peak of energy loss can lie far higher. Over 8 eV ε₁ often grazes zero, so the plasmon can be many eV wide, and another zero could have counted. Its energy hasn't been tested against measurement."], "caution": "The crystal's structure or ground state is in some doubt; see the notes after the results.", "structure": {"cell": {"a": 4.38, "c": 10.421}, "sites": [["La", "2g", 0, 0.5, 0.245], ["Pt", "1a", 0, 0, 0], ["Ga", "1b", 0.5, 0.5, 0], ["Ga", "1c", 0.5, 0.5, 0.5], ["Ga", "1d", 0, 0, 0.5], ["Ga", "2g", 0, 0.5, 0.6344], ["Ga", "2g", 0, 0.5, 0.8745]], "relaxed_in": "r²SCAN", "starting_structure": "a calculated one from the Alexandria database"}, "values": {"unscreened_plasma_energy_of_free_electrons_eV": 3.53, "least_unscreened_plasma_energy_over_polarisations_eV": 2.57, "polarisation_of_plasmon_and_onset": "across c", "lowest_plasmon_eV": 13.57, "interband_onset_eV": null, "reflectance_percent": {"450 nm": 59, "550 nm": 63, "633 nm": 64, "650 nm": 65}, "permittivity_at_633_nm": {"ε1": -7.4, "ε2": 31}, "interband_ε2": {"0.5 eV": 75, "0.75 eV": 52, "1 eV": 46, "1.25 eV": 38, "1.5 eV": 33, "2 eV": 29, "3 eV": 15, "5 eV": 8.5}, "plasmonic_quality_−ε1/ε2_at_633_nm": 0.24, "colour_CIELAB": {"L*": 83, "a*": 0, "b*": 4, "C*": 4}, "sunlight_absorbed_by_an_opaque_piece_percent": 37, "daylight_through_a_10_nm_film_percent": 17, "width_of_hyperbolic_range_eV": 0.0, "absorption_of_a_small_sphere_in_water_um2_per_um3": {"400 to 700 nm": 13, "700 to 1350 nm": 3.8}, "mean_interband_ε2_from_800_to_2500_nm": 47}, "ground_state": {"method": "r²SCAN", "program": "dft", "energy_above_hull_meV_per_atom": 53, "magnetic_order": "none"}, "notes_on_the_results": {"notes": ["The free electrons' plasma energy is 3.53 eV (3.9 across c and 2.6 along c). The plasmon is given for light polarised across c, where the crystal conducts best. That polarisation's ε₁ first rises through zero at 1.40 eV, but with an ε₂ of 32 that is too damped to count as a plasmon. The lowest zero that is sharp, or has little loss, is the plasmon at 13.57 eV.", "For light polarised across c, the ε₂ of the transitions between bands is already over 1 at 0.3 eV, the lowest energy that is looked at, so no onset is given. A clear window, in which it stays under 1 just above the plasmon, is looked for only where the plasmon lies under 5 eV.", "At 633 nm, depending on the polarisation, it reflects 66% across c and 61% along c, a contrast of 6 points by the unrounded values.", "The absorption of a small sphere of it in water has no strong, clear peak between 0.5 and 5 eV, but rises to 62 μm² per μm³ by 5 eV. The sphere's plasmon needs ε₁ near −3.5 and a small ε₂.", "From 0.34 eV to 1.40 eV, ε₁ is negative for one polarisation and positive for another, and that is the widest of several such stretches. But to count as hyperbolic it has to be larger in size than ε₂ in both, and no such range is 0.05 eV wide. Within that stretch it comes nearest at 0.44 eV, where ε is −52 + 99i across c and 28 + 72i along c.", "The remaining notes are on the crystal's structure and ground state.", "The crystal lies 53 meV per atom above another structure of this formula, one built by analogy with a form of La₂AuGa₇, in space group P4mm."]}, "run_times": {"this_property": ["r²SCAN single point with independent-particle optics (10 atoms, 294 k-points, 147-point k-mesh for the optics, 153 bands, k·p interpolation between the k-points): 2.0 min on 4 vCPUs (Intel Xeon)."]}}